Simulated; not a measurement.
{"formula": "Cd2TeS", "space_group": "R3m", "property": "dielectric response", "method": {"name": "r²SCAN perturbation theory for the field, and r²SCAN+rVV10 finite displacements for the vibrations, at 0 K", "program": "dft", "known_error": "In our tests against measurements, in r²SCAN, electronic permittivities of main-group and closed-shell compounds were typically 4% too high (65 crystals), and static ones under 20 were 4% off (85, mostly measured at room temperature)."}, "notes": ["In our tests on crystals that have gaps under 1.5 eV and no Pb or Bi, the electronic permittivity was up to 40% off.", "The indices and the reflectance, at normal incidence, hold well below the gap and above the vibrations, and the polarisability is by Clausius and Mossotti's relation. A single permittivity is a mean over directions, and the single index and the reflectance follow from the mean electronic permittivity. The principal indices are listed lowest first, and the birefringence is their spread.", "Tensors have x along a and y in the plane of a and b, and a Born tensor is that of the atom at its site's listed position, with a row for each direction of the field. An element's sites are numbered in the structure's order.", "The listed frequencies are harmonic, at Γ and transverse, with each degenerate set given once. Stability away from Γ wasn't calculated.", "The static permittivity is for a cell that keeps its shape, so it leaves out any part from a piezoelectric strain.", "The remaining notes are on the crystal's structure and ground state.", "The ground state's two gaps alone don't show whether spin–orbit coupling has inverted the bands.", "With spin–orbit coupling a gap in r²SCAN+rVV10 is usually too narrow, unless the bands are inverted, so it needn't be nearer the real one than the gap without."], "caution": "Some of these results are doubtful; see the notes after them.", "structure": {"cell": {"a": 4.365, "c": 21.5}, "sites": [["Cd", "3a", 0, 0, 0], ["Cd", "3a", 0, 0, 0.4827], ["Te", "3a", 0, 0, 0.6138], ["S", "3a", 0, 0, 0.1175]], "relaxed_in": "r²SCAN+rVV10", "starting_structure": "a calculated one from the Alexandria database"}, "values": {"static_permittivity": 10.5, "electronic_permittivity": 6.88, "ionic_permittivity": 3.62, "refractive_index": 2.62, "principal_refractive_indices": [2.592, 2.638, 2.638], "birefringence": 0.047, "reflectance_below_the_gap": 0.201, "electronic_polarisability_Å3_per_formula_unit": 18.7, "static_permittivity_tensor": [[10.7, 0, 0], [0, 10.7, 0], [0, 0, 10.2]], "electronic_permittivity_tensor": [[6.96, 0, 0], [0, 6.96, 0], [0, 0, 6.72]], "born_charges_e": [{"site": "Cd1", "mean": 2.14, "tensor": [[2.13, 0, 0], [0, 2.13, 0], [0, 0, 2.18]]}, {"site": "Cd2", "mean": 2.31, "tensor": [[2.29, 0, 0], [0, 2.29, 0], [0, 0, 2.33]]}, {"site": "Te", "mean": -1.97, "tensor": [[-1.95, 0, 0], [0, -1.95, 0], [0, 0, -2.0]]}, {"site": "S", "mean": -2.48, "tensor": [[-2.47, 0, 0], [0, -2.47, 0], [0, 0, -2.52]]}], "infrared_active_frequencies_cm-1": [31, 124, 149, 153, 208, 261], "permittivity_that_each_adds": [0.0, 0.13, 0.59, 1.1, 1.38, 0.43], "other_optical_frequencies_cm-1": [], "highest_polar_longitudinal_frequency_cm-1": 288}, "ground_state": {"method": "r²SCAN+rVV10", "program": "dft", "energy_above_hull_meV_per_atom": 52, "magnetic_order": "none"}, "notes_on_the_results": {"notes": ["The least direct gap is only 0.42 eV in r²SCAN+rVV10, whose gaps are usually too narrow, so the electronic permittivity and the figures that grow with it may be too large. In our tests r²SCAN's ε∞ was 7% above measurement in GaAs, but 29% in Cu₂O, whose band edge has d states.", "Of the 3.62 that the ions add to the mean permittivity, 1.38 comes from the vibration at 208 cm⁻¹ (kinetic energy 81% S and 18% Cd), 1.10 from that at 153 cm⁻¹ (51% Cd and 49% Te) and 0.59 from that at 149 cm⁻¹ (65% Te and 35% Cd). The lowest vibration that adds 0.1 or more is at 124 cm⁻¹ (95% Cd), and adds 0.13. The polar vibrations' mean frequency, weighted by what each adds and taken over inverse squares, is 174 cm⁻¹.", "The lowest optical vibration's kinetic energy is 72% Cd, 18% Te and 10% S, and the highest one's 86% S and 12% Cd.", "Spin–orbit coupling more than halves the gap in r²SCAN+rVV10, so these values, which leave it out, may be far off.", "The remaining notes are on the crystal's structure and ground state.", "Another structure of this formula, one from Alexandria in space group I-42d, lies 33 meV per atom below the crystal.", "In r²SCAN+rVV10, a gap as narrow as this crystal's is often half the real one, or less."]}, "run_times": {"this_property": ["r²SCAN+rVV10 finite-difference Γ-point phonons with their ground state (4 atoms, 392 k-points): 27 s on 16 vCPUs (AMD EPYC).", "r²SCAN DFPT permittivity and Born charges with their ground state (4 atoms, 392 k-points, further k-points of its own for the field's response): 26 s on 16 vCPUs (AMD EPYC).", "Together these used 14 vCPU-minutes."]}}